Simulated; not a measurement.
{"subject": "Segregation of Cl in place of Co to the Σ5 (310)[001] symmetric tilt boundary of CoSi2 (fluorite)", "series": ["Guests in place of Co at the Σ5 (310)[001] symmetric tilt boundary of CoSi2 (fluorite), in which the guest changes", "Cl in place of Co at the grain boundaries of CoSi2 (fluorite), in which the boundary changes"], "method": "Plane-wave PAW r²SCAN, at a cutoff of 510 eV, with no spin–orbit coupling, zero-point energy or entropy. The periodic cell has 174 sites and one guest for every 0.89 nm² of the boundary, 8.4 Å from its images. Its size is fixed, and its second boundary, whose atoms are held, is 12.4 Å away. The learned potential PET-MAD proposed forms at the boundary from 78 starts. r²SCAN relaxed 10 of those forms, mostly the likeliest to be lowest. The perfect crystal, in a cell of 96 sites, was searched likewise. Throughout, the perfect crystal included, the guest replaces one Co atom. It may prefer another sort of site, which isn't compared here. A guest beside a vacancy wasn't tried, and a large one may lie lower there. Relaxations ran to 0.015 eV/Å, looser than the program's default, on 4 k-points with a Gaussian smearing of 0.25 eV. Each energy is a single point on 26 k-points, at a smearing of 0.15 eV, with a search for lower electronic states, extrapolated to no smearing. In those the program solves a few k-points and interpolates to the rest, which isn't its default, and the search's trials take a coarser mesh. The other cells' meshes are about as dense. The other methods are such single points on r²SCAN's lowest structures, scaled to their own volume of CoSi2: PBEsol (390 eV, lengths × 0.9993) and RPBE (390 eV, lengths × 1.0144). Neighbours are an element's atoms up to 1.25 times as far as its nearest. A segregation energy is a form's energy less that of the guest's lowest form in the perfect crystal, so a negative one means that the boundary binds it. The perfect crystal's lowest form was also relaxed in r²SCAN in a cell of 324 sites. That changes its lowest energy by -0.15 eV in r²SCAN, and the segregation energies count from there. PBEsol and RPBE take r²SCAN's change. Whether the guest would dissolve or precipitate isn't tested.", "known_errors": "In our tests on 6 cases in conducting compounds, twice the area moved the lowest segregation energy by 0.03 eV on average (3% of the mean size, and at most 0.05 eV), and the change in the work of separation by 0.02 eV on average (2% of the mean size, and at most 0.03 eV). Harder searches on other potentials found a form over 0.05 eV lower, in the bulk or at the boundary, in 1 of 20 random cases, and on the faces in 1 of 20. The wider cells were of NiAl, RuAl and TiN, the searches were in those, ZrN and TaN, and neither had a silicide or an antisite. ", "lab_check": "Too few measurements could be compared to pass or fail our segregation energies in conducting compounds. Against the only one, a loosely measured free energy in NiAl, r²SCAN bound the guest too strongly, by 438% of the measured size.", "clean_boundary": {"method": "r²SCAN", "crystal": "fluorite", "sigma": 5, "disorientation_deg": 36.87, "energy_J_m2": 1.29, "excess_volume_A": 0.22, "work_of_separation_J_m2": 3.41, "roomiest_hole_radius_A": 2.49, "roomiest_hole_radius_in_the_bulk_A": 2.3, "repeat_in_coincidence_cells": 2, "found_by": "A search of 6,984 trials on interatomic potentials, ranked by the learned PET-MAD, varied the grains' slide, the boundary's number of atoms and its repeat, at the crystal's composition. r²SCAN relaxed the lowest candidates, and this is the lowest of those that ended soundly, or the simplest that ties with it. Another form lies within 3% of its energy."}, "in_the_perfect_crystal": [{"form": "in place of Co", "r²SCAN": {"site_without_the_guest": {"neighbours": "8 Si at a mean 2.30 Å", "Voronoi_volume_A3": 10.6}, "guest_to_neighbours_A": {"Si": [2.61, 2.61, 2.61, 2.61, 2.61, 2.61, 2.61, 2.61]}, "guest_Voronoi_volume_A3": 15.4, "largest_move_of_the_host_A": 0.31, "guest_Bader_charge_e": -0.88}}], "at_the_boundary": [{"form": "in place of Co, on the plane", "such_places_per_nm2": 1.12, "r²SCAN": {"site_without_the_guest": {"neighbours": "6 Si at a mean 2.44 Å and 4 Co at a mean 2.58 Å", "Voronoi_volume_A3": 12.4}, "guest_off_that_site_A": 0.66, "guest_to_neighbours_A": {"Si": [2.31, 2.4, 2.72, 2.81], "Co": [2.32, 2.41]}, "guest_Voronoi_volume_A3": 15.9, "largest_move_of_the_host_A": 0.47, "guest_Bader_charge_e": -0.75}}, {"form": "in place of Co, 1.2 Å from the plane", "such_places_per_nm2": 1.12, "r²SCAN": {"site_without_the_guest": {"neighbours": "7 Si at a mean 2.31 Å and 1 Co at a mean 2.64 Å", "Voronoi_volume_A3": 11.1}, "guest_off_that_site_A": 0.92, "guest_to_neighbours_A": {"Si": [2.27, 2.28, 2.44, 2.8, 2.8]}, "guest_Voronoi_volume_A3": 17.5, "largest_move_of_the_host_A": 0.65, "guest_Bader_charge_e": -0.94, "segregation_energy_eV": -0.59}}, {"form": "in place of Co, 2.0 Å from the plane", "such_places_per_nm2": 1.12, "r²SCAN": {"site_without_the_guest": {"neighbours": "8 Si at a mean 2.35 Å and 3 Co at a mean 3.41 Å", "Voronoi_volume_A3": 11.2}, "guest_off_that_site_A": 0.34, "guest_to_neighbours_A": {"Si": [2.37, 2.56, 2.62, 2.62, 2.75, 2.86, 2.87]}, "guest_Voronoi_volume_A3": 16.7, "largest_move_of_the_host_A": 0.78, "guest_Bader_charge_e": -0.83, "segregation_energy_eV": -0.29}}, {"form": "in place of Co, 0.2 Å from the plane", "such_places_per_nm2": 1.12, "r²SCAN": {"site_without_the_guest": {"neighbours": "9 Si at a mean 2.47 Å", "Voronoi_volume_A3": 12.7}, "guest_off_that_site_A": 0.84, "guest_to_neighbours_A": {"Si": [2.32, 2.37, 2.47, 2.9]}, "guest_Voronoi_volume_A3": 18.0, "largest_move_of_the_host_A": 0.51, "guest_Bader_charge_e": -0.86, "segregation_energy_eV": -0.24}}, {"form": "off its site, 0.9 Å from the plane, with one Co site (the roomiest) left empty 1.6 Å away", "such_places_per_nm2": 1.12, "r²SCAN": {"site_without_the_guest": {"neighbours": "6 Si at a mean 2.31 Å and 3 Co at a mean 2.86 Å", "Voronoi_volume_A3": 12.8}, "guest_off_that_site_A": 1.62, "guest_to_neighbours_A": {"Si": [2.19, 2.31], "Co": [2.23]}, "guest_Voronoi_volume_A3": 15.2, "largest_move_of_the_host_A": 0.67, "guest_Bader_charge_e": -0.89, "segregation_energy_eV": -0.12}}, {"form": "in place of Co, on the plane", "such_places_per_nm2": 1.12, "r²SCAN": {"site_without_the_guest": {"neighbours": "9 Si at a mean 2.43 Å", "Voronoi_volume_A3": 12.0}, "guest_off_that_site_A": 1.04, "guest_to_neighbours_A": {"Si": [2.22, 2.3, 2.59]}, "guest_Voronoi_volume_A3": 17.7, "largest_move_of_the_host_A": 0.79, "guest_Bader_charge_e": -0.92, "segregation_energy_eV": 0.17}}, {"form": "in place of Co, 3.4 Å from the plane (the tightest site)", "such_places_per_nm2": 1.12, "r²SCAN": {"site_without_the_guest": {"neighbours": "8 Si at a mean 2.30 Å", "Voronoi_volume_A3": 10.5}, "guest_off_that_site_A": 0.66, "guest_to_neighbours_A": {"Si": [2.21, 2.24, 2.58, 2.71]}, "guest_Voronoi_volume_A3": 15.6, "largest_move_of_the_host_A": 0.5, "guest_Bader_charge_e": -1.0, "segregation_energy_eV": 1.37}}], "cohesion": {"method": "The cell is parted at a weak cut, though not the weakest, by 13 Å of vacuum, with a dipole correction, and relaxed. The change in the work of separation is the guest's energy on the faces less that in its lowest form at the boundary (Rice and Wang's measure), so a positive one strengthens it and a negative one embrittles it. This is ideal brittle parting, with no plasticity, and it matters only as far as the guest gathers there. r²SCAN relaxed 6 of the potential's forms on the faces.", "lab_check": "Too few measurements could be compared to pass or fail our changes to cohesion in conducting compounds. r²SCAN had the right sign for 0 of 2 guests that mechanical tests find to strengthen NiAl's boundaries, or for 2 of 2 with the guest left where the cut finds it. No other compound was checked.", "doubts": ["Some of these results are doubtful; see the notes after them."], "with_the_guest_in_its_lowest_form_on_or_just_under_either_face": {"form": "1.0 Å beyond the outermost plane of a face that ends in Co and Si, with one Co site left empty 2.2 Å away", "r²SCAN": {"site_without_the_guest": {"neighbours": "4 Si at a mean 2.26 Å"}, "guest_off_that_site_A": 2.2, "guest_to_neighbours_A": {"Si": [2.1]}, "largest_move_of_the_host_A": 0.2, "guest_Bader_charge_e": -0.78, "change_in_work_function_eV": 0.38, "segregation_energy_eV": -5.62}, "change_in_work_of_separation_eV_per_guest": {"r²SCAN": -5.02, "PBEsol": -4.8, "RPBE": -4.77}, "at_this_coverage": {"r²SCAN": {"J_m2": -0.9, "percent_of_the_clean_work": -26.4}}, "agreement": "The methods agree on the sign. In r²SCAN, PBEsol and RPBE it lowers the work of this parting, which may not be the easiest. They span 0.25 eV, or 5% of the largest."}, "with_the_guest_left_where_that_cut_finds_it": {"form": "0.8 Å beyond the outermost plane of a face that ends in Co and Si, with one Co site left empty on the other face", "r²SCAN": {"site_without_the_guest": {"neighbours": "6 Si at a mean 2.48 Å and 2 Co at a mean 2.45 Å"}, "guest_to_neighbours_A": {"Co": [2.23, 2.31], "Si": [2.87]}, "largest_move_of_the_host_A": 0.21, "guest_Bader_charge_e": -0.55, "change_in_work_function_eV": 0.22, "segregation_energy_eV": -5.41}, "change_in_work_of_separation_eV_per_guest": {"r²SCAN": -4.81, "PBEsol": -4.57, "RPBE": -4.58}, "at_this_coverage": {"r²SCAN": {"J_m2": -0.86, "percent_of_the_clean_work": -25.3}}, "agreement": "The methods agree on the sign. In r²SCAN, PBEsol and RPBE it lowers the work of this parting, which isn't the easiest. They span 0.24 eV, or 5% of the largest."}, "notes_on_the_results": {"doubts": ["In r²SCAN and RPBE, on the faces, the cell without the guest is magnetic, which may be an artefact.", "So its faces are metastable, and the value of a guest that disturbs them is unsure by up to about 0.6 eV."]}}, "structure": {"about": "The lowest form at the boundary, relaxed in r²SCAN, in Å, from the guest outwards. The boundary is normal to z.", "cell": [[10.631, 0.0, 0.0], [0.0, 8.405, 0.0], [0.0, 0.0, 24.816]], "atoms": "Cl 0.00 0.00 0.00; Si 0.21 1.84 1.38; Co 1.41 0.12 -1.84; Si 0.19 2.04 -1.25; Co 1.42 -0.14 1.95; Si 2.28 -1.49 0.04; Si -2.70 -0.77 -0.13; Si 0.41 -2.95 0.10; Co -1.42 -2.48 -1.18; Si 0.05 -1.58 -2.82; Co -1.44 -2.57 1.33; Si -2.69 1.58 1.23; Si -2.66 1.80 -1.14; Si 2.69 1.65 1.30; Si 0.04 -1.82 2.95; Si 2.67 1.95 -1.19; Co 1.35 3.35 0.18; Co 3.66 0.30 -0.13; Si 0.07 0.89 -3.63; Si 0.03 0.64 3.74; Co -1.30 2.34 2.83; Co -1.26 2.59 -2.74; Si 2.71 -1.56 -2.79; Si -2.61 -1.60 -2.90; Co -3.86 -0.28 1.90; Si 2.65 -1.85 2.86; Co -3.84 0.08 -1.99; Si -2.66 -1.89 3.06; Si 0.03 -4.03 -2.04; Si -3.15 -3.25 0.05; Si -2.62 0.63 3.72; Si -2.59 0.93 -3.69; Si 2.71 0.94 -3.61; Si 2.67 0.62 3.75; Si -0.04 4.18 2.13; Co -1.26 -0.75 -4.51; Co 4.07 -2.28 -1.06; Co -1.29 -1.01 4.63; Co 1.40 -3.27 -3.62; Si -5.03 -0.88 -0.18; Si 4.12 -2.87 1.05; Co -4.10 3.17 0.18; Si 2.64 3.97 2.10; Si 2.75 -4.02 -1.86; Si -2.65 4.03 2.12; Co 1.37 -3.54 3.76; Si -2.62 -4.17 -2.08; Co 4.03 2.29 2.95; Co 4.05 2.67 -2.77; Si 0.03 3.17 4.60; Si 5.29 1.39 1.26; Si 0.06 3.45 -4.49; Si -5.29 1.69 -1.20; Co 1.39 1.76 -5.28; Co 1.34 1.48 5.41; Si 0.07 -2.44 -5.32; Co 4.03 -0.72 -4.46; Si 0.03 -2.71 5.44; Co 4.02 -1.06 4.50; Si 0.08 0.08 -6.15; Si -5.24 -1.59 -2.81; Si -2.60 3.15 4.62; Si 2.69 3.17 4.61; Si -2.60 3.43 -4.52; Si -5.23 -1.88 2.88; Si 2.72 3.47 -4.48; Si 0.04 -0.19 6.29; Co -3.97 -3.33 -3.63; Si -2.61 -2.45 -5.32; Si -5.23 0.60 3.71; Si 2.72 -2.42 -5.32; Si -5.25 0.94 -3.65; Co -3.98 -3.61 3.79; Si -2.61 -2.74 5.45; Si 2.70 -2.72 5.44; Si -2.64 0.06 -6.16; Si 2.71 0.09 -6.17; Si 2.69 -0.22 6.22; Si -5.20 3.85 2.11; Si -2.62 -0.20 6.30; Co -3.92 1.45 5.41; Co -3.94 1.77 -5.33; Si -5.26 -4.08 -1.82; Co 1.38 -1.59 -7.03; Si 0.06 2.60 -6.97; Co 1.37 -1.88 7.11; Si 0.06 2.32 7.14; Co -1.27 -4.12 -6.17; Co -1.28 3.99 6.29; Si -5.29 3.12 4.64; Si -5.28 3.44 -4.49; Si -5.28 -2.43 -5.31; Si -2.61 2.60 -7.01; Si 2.71 2.60 -6.97; Si 2.69 2.31 7.09; Co -1.28 0.88 -7.79; Si -2.62 2.31 7.14; Si -5.30 -2.73 5.43; Si -5.28 0.09 -6.18; Co -1.29 0.62 8.01; Si -5.28 -0.23 6.22; Co -3.95 -1.62 -7.00; Co -3.95 -1.90 7.10; Co 4.04 -4.12 -6.17; Co 4.03 4.00 6.28; Si 0.05 -3.28 -7.85; Si 0.04 -3.55 7.96; Si 0.03 -0.79 -8.69; Si 0.09 -1.02 8.80; Co 4.01 0.60 7.89; Co 4.01 0.92 -7.89; Si -2.60 -3.28 -7.85; Si 2.72 -3.27 -7.83; Si -2.61 -0.79 -8.67; Si 2.69 -3.57 7.92; Si -2.60 -3.55 7.98; Si -5.25 2.30 7.11; Si 2.65 -0.73 -8.73; Si -5.28 2.60 -7.02; Si -2.68 -1.03 8.78; Si 2.73 -1.09 8.76; Co 1.42 3.45 -8.66; Si 0.09 1.74 -9.34; Co 1.42 3.19 8.84; Si 0.13 1.44 9.57; Si -2.62 1.70 -9.47; Si -5.28 -3.28 -7.85; Co -1.28 -2.49 -9.62; Si 2.67 1.73 -9.55; Si 2.74 1.46 9.59; Co -1.28 -2.64 9.71; Co -3.94 3.45 -8.70; Si -5.24 -3.60 7.93; Si -5.26 -0.75 -8.68; Si -2.64 1.39 9.73; Co -3.93 3.17 8.85; Si 5.31 -1.11 8.74; Co 1.24 0.14 -10.50; Co 4.01 -2.41 -9.53; Co 1.48 -0.21 10.52; Co 4.03 -2.90 9.64; Si -5.28 1.47 9.52; Si -5.24 1.73 -9.52; Co -3.97 0.06 -10.36; Si 0.04 4.17 -10.35; Si 0.06 4.05 10.43; Co -4.14 -0.23 10.45; Si 0.12 -1.76 -11.16; Co -1.13 2.24 -11.12; Si 0.14 -1.92 11.25; Si 2.64 -4.03 -10.37; Si -2.55 4.18 -10.36; Co -1.15 2.30 11.21; Si -2.57 4.05 10.46; Si -2.66 -1.58 -11.18; Si 2.70 -1.56 -11.19; Si 2.75 3.84 10.66; Si 2.66 -2.08 11.18; Si -2.66 -1.73 11.26; Co 4.11 2.02 11.37; Si -5.17 -4.01 -10.38; Si -0.22 0.37 12.29; Si 4.10 2.70 -11.37; Si -5.24 3.86 10.64; Si -5.30 -1.60 -11.18; Si -5.19 -2.09 11.19; Co -2.56 0.52 12.31; Si 2.27 1.04 -12.40; Co 4.01 -0.53 12.04; Si 0.65 2.88 -12.35; Co 1.42 -3.42 -12.27; Si -2.94 2.80 -12.32; Si -4.80 0.88 -12.35; Co -3.87 -3.48 -12.30"}, "run_times": ["relaxations with the learned potential PET-MAD, which propose the guest's sites, 3 runs (96 to 174 atoms): 46 to 1,147 s each on 16 vCPUs (AMD EPYC).", "r²SCAN relaxation, 24 runs (96 to 174 atoms): 48 to 695 s each on 8 vCPUs (AMD EPYC, Intel Xeon).", "r²SCAN single point, with a search for lower electronic states, in the DFT code, 4 runs (96 atoms): 340 to 477 s each on 8 vCPUs (AMD EPYC).", "PBEsol stresses of the perfect crystal, for its lattice, in the DFT code (3 atoms): 6 s on 16 vCPUs (AMD EPYC).", "PBEsol single point, with a search for lower electronic states, in the DFT code, 2 runs (96 atoms): 176 to 418 s each on 8 vCPUs (AMD EPYC, Intel Xeon).", "RPBE stresses of the perfect crystal, for its lattice, in the DFT code (3 atoms): 6 s on 16 vCPUs (AMD EPYC).", "RPBE single point, with a search for lower electronic states, in the DFT code, 2 runs (96 atoms): 163 to 1,002 s each on 8 vCPUs (AMD EPYC, Intel Xeon).", "r²SCAN single point, with a search for lower electronic states, in the DFT code, 6 runs (174 atoms): 43 to 208 s each on one H200.", "r²SCAN single point, with a search for lower electronic states, in the DFT code, 5 runs (174 atoms): 930 to 1,394 s each on 16 vCPUs (AMD EPYC, Intel Xeon).", "r²SCAN single point, with a search for lower electronic states, in the DFT code, 3 runs (174 to 324 atoms): 45 to 82 s each on one H100.", "PBEsol single point, with a search for lower electronic states, in the DFT code, 3 runs (174 atoms): 19 to 42 s each on one H200.", "PBEsol single point, with a search for lower electronic states, in the DFT code, 2 runs (174 atoms): 22 to 47 s each on one H100.", "RPBE single point, with a search for lower electronic states, in the DFT code, 3 runs (174 atoms): 24 to 58 s each on one H200.", "RPBE single point, with a search for lower electronic states, in the DFT code, 2 runs (174 atoms): 25 to 54 s each on one H100.", "r²SCAN relaxation, 7 runs (174 atoms): 28 to 60 s each on one H200.", "r²SCAN relaxation, 2 runs (174 atoms): 954 to 1,586 s each on 16 vCPUs (AMD EPYC).", "r²SCAN relaxation (324 atoms): 11 s on one H100."]}